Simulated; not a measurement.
{"formula": "Sb8Se3S9", "space_group": "P-1", "property": "point defect", "of": {"defect": "F on S's site", "site": ["S", "2i", 0.0633, 0.0613, 0.3783]}, "method": {"name": "HSE06 supercell at one k-point, with the atoms held where r²SCAN+rVV10 left them after a search in PBEsol, and corrected for its size", "program": "VASP 6.6.1, with our DFT code for the band gap and the permittivities, and pydefect 0.10.1 for the correction", "known_error": "Twenty donors' levels were 0.13 eV from measured ones on average, but the eight deeper than 0.1 eV were 0.3 off and the worst 1.2."}, "notes": ["Only the nearest neighbours are listed, so longer bonds may be left out.", "The remaining notes are on the crystal's structure and ground state.", "The gap in r²SCAN+rVV10 is typically 20 to 30% too narrow, by our tests."], "structure": {"cell": {"a": 7.746, "b": 11.295, "c": 12.222, "alpha": 90.31, "beta": 108.35, "gamma": 90}, "sites": [["Sb", "2i", 0.0511, 0.4671, 0.3536], ["Sb", "2i", 0.113, 0.3342, 0.9701], ["Sb", "2i", 0.1396, 0.8228, 0.5312], ["Sb", "2i", 0.2049, 0.96, 0.1508], ["Sb", "2i", 0.3083, 0.0334, 0.8532], ["Sb", "2i", 0.3606, 0.168, 0.473], ["Sb", "2i", 0.3928, 0.6721, 0.0293], ["Sb", "2i", 0.4448, 0.5336, 0.6462], ["Se", "2i", 0.0186, 0.1958, 0.7832], ["Se", "2i", 0.0961, 0.8691, 0.944], ["Se", "2i", 0.2711, 0.3048, 0.2863], ["S", "2i", 0.0633, 0.0613, 0.3783], ["S", "2i", 0.1461, 0.3757, 0.5458], ["S", "2i", 0.187, 0.5591, 0.1204], ["S", "2i", 0.2284, 0.6893, 0.7044], ["S", "2i", 0.3143, 0.4431, 0.8739], ["S", "2i", 0.3492, 0.6203, 0.4515], ["S", "2i", 0.3983, 0.1231, 0.0468], ["S", "2i", 0.4345, 0.9414, 0.6212], ["S", "2i", 0.4776, 0.8063, 0.2051]], "relaxed_in": "r²SCAN+rVV10", "starting_structure": "an ordered model of a disordered alloy, made by putting other elements into a structure from the Materials Project or the Crystallography Open Database and relaxing it with the learned potential PET-OMat"}, "values": {"host_band_gap_eV": 1.68, "stable_charges": [1, -1], "further_charges_may_be_stable": true, "transition_levels": [{"charges": "+1/-1", "above_valence_band_eV": 1.33, "below_conduction_band_eV": 0.35}]}, "ground_state": {"method": "r²SCAN+rVV10", "program": "our DFT code", "energy_above_hull_meV_per_atom": 4, "magnetic_order": "none"}, "notes_on_the_results": {"notes": ["Charges from +1 to −1 were calculated, in a supercell of 80 atoms whose images lie 12.2 Å apart. There, at one mean-value k-point, away from Γ, VASP relaxed twelve defect structures with PBEsol, and then, with r²SCAN+rVV10, the best at each charge that the defect held. A relaxation stops, often at its first step in the second functional, once it is predicted to gain under 4 meV more in the first or 8 meV in the second, and that gain is counted. One that runs out of steps may have up to 50 meV left. The size correction (after Kumagai and Oba) uses a static permittivity of 12 to 106 by axis. Of three sites it is on the one that is lowest at a charge of +1, by 0.01 and 0.07 eV in PBEsol. Its other charges were started only there, and on another site its levels may differ. Of the nine sites that S has, only three were calculated.", "VASP then ran HSE06 on four of the defect's structures and on the perfect cell, with the atoms held. Those are the states that were stable in r²SCAN or might become so, and the hybrid hasn't tested any other charge. The valence-band top is the perfect cell's highest level, moved by r²SCAN's step from its k-point to the true top, and the gap of 1.7 eV is HSE06's by our DFT code. These values leave out spin–orbit coupling, which narrows the ground state's gap by 0.04 eV.", "As the Fermi level rises through the gap, the defect's charge goes from +1 to −1. (+1/−1) lies 1.33 eV above the valence-band top and 0.35 eV below the conduction-band bottom. It takes more than one electron at once, but there the charge 0 lies 0.08 eV higher, so near that a negative U isn't shown.", "Counting from the valence-band top, the study from r²SCAN+rVV10's energies, in the same gap, has (+1/−1) at 1.21 eV.", "At a charge of +1, it has 1 Sb at 2.00 Å, where S had 2 Sb at 2.54 Å (of which 1 Sb is now 3.18 Å away), and lies 0.6 Å off the site. At a charge of −1, it has 1 Sb at 2.01 Å, where S had 2 Sb at 2.54 Å (of which 1 Sb is now 3.63 Å away), and lies 1.1 Å off the site, and one Sb atom has moved 0.7 Å towards the defect's site."]}, "run_times": {"this_property": ["Our DFT code, r²SCAN single point, 2 runs (40 atoms): 12 s (12 k-points) and 31 s (45 k-points) on 16 vCPUs (AMD EPYC).", "Our DFT code, r²SCAN single point with band energies, 6 runs (40 atoms): from 18 s (12 k-points, bands at 15 k-points) to 62 s (12 k-points, bands at 69 k-points) on 16 vCPUs (AMD EPYC), summing to 3.8 min.", "Our DFT code, HSE06 single point with band energies (40 atoms, 6 k-points, bands at 5 k-points): 7.8 min on 32 vCPUs (AMD EPYC).", "Our DFT code, r²SCAN DFPT Γ-point phonons, permittivity and Born charges with their ground state (40 atoms, 24 k-points, further k-points of its own for the field's response): 13 min on 16 vCPUs (AMD EPYC).", "Our DFT code, r²SCAN DFPT Γ-point phonons with their ground state (40 atoms, 90 k-points): 33 min on 16 vCPUs (AMD EPYC).", "pydefect, finite-size charge corrections, 18 runs: 2 to 6 s each on 4 vCPUs (AMD EPYC), summing to 56 s.", "Its runs, timed or not, include those on the perfect crystal, and the semilocal search for the defect's structures."]}}